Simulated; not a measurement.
{"formula": "V5W2Mo5", "space_group": "C2/m", "property": "Bader charges", "method": {"name": "r²SCAN, with Bader's analysis of the density", "program": "our DFT code", "known_error": "In our tests on over 100 crystals, our DFT code's and VASP's mean charges of an element differed by 0.01 e in the median, and by about 0.3 e at most, in perchlorates, where our DFT code's match a calculation with all the electrons."}, "notes": ["Sites are numbered by element in the order of the structure's list, and are given only where an element's atoms differ by 0.05 e or more.", "A Bader charge is not an oxidation state: in a salt it's usually smaller, and in an alloy it also counts how the atoms share the space.", "Our own script averages the atoms' charges, and gives any maximum of the density on a bond between two like atoms of a non-metal or metalloid to those atoms.", "Electrons between the atoms, as in an electride, count as an atom's unless the density has a maximum there.", "The values leave out spin–orbit coupling."], "structure": {"cell": {"a": 9.239, "b": 4.351, "c": 9.262, "beta": 109.53}, "sites": [["V", "2a", 0, 0, 0], ["V", "4i", 0.1659, 0, 0.5017], ["V", "4i", 0.2512, 0, 0.2542], ["W", "4i", 0.0804, 0, 0.7489], ["Mo", "2d", 0, 0.5, 0.5], ["Mo", "4i", 0.3326, 0, -0.0001], ["Mo", "4i", 0.4124, 0, 0.7477]], "relaxed_in": "r²SCAN", "starting_structure": "a calculated one from the Alexandria database"}, "values": {"mean_charges_e": {"V": 0.62, "W": -0.68, "Mo": -0.35}, "charges_of_unlike_sites_e": {"V1": 0.67, "V2": 0.58, "V3": 0.65, "Mo1": -0.46, "Mo2": -0.27, "Mo3": -0.38}, "mean_basin_volumes_Å3": {"V": 11.1, "W": 18.5, "Mo": 16.6}}, "ground_state": {"method": "r²SCAN", "program": "our DFT code", "energy_above_hull_meV_per_atom": 15, "magnetic_order": "none"}, "run_times": {"this_property": ["Our DFT code, r²SCAN single point with Bader charges (12 atoms, 540 k-points): 22 s on 16 vCPUs (AMD EPYC)."]}}